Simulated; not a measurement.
{"formula": "MnHC2O3", "space_group": "P2_1/c", "property": "refractive index and optical absorption", "method": {"name": "r²SCAN by independent particles, moved to HSE06's gap, without excitons, local fields, phonons or spin–orbit coupling", "program": "dft", "known_error": "We have no test on magnets, and in our tests on 54 other crystals with direct gaps over 1.2 eV, it missed the refractive index measured below the gap by 3% on average."}, "notes": ["In a magnet one shift for all transitions is crude, and those within an ion's own shell, which colour many such crystals, are missing. Its magnetic order, with its orbitals, has less symmetry than the given structure, and so adds to any difference between polarisations. Domains, or warmth, would average that part out.", "The onsets share the error of HSE06's gap. In our tests on eight chalcogenides of divalent manganese, HSE06 missed the measured gap by 0.3 eV on average, and was about 1 eV too narrow in the one oxide.", "The remaining notes are on the crystal's structure and ground state.", "r²SCAN can choose the wrong magnetic order, or give one to a crystal that really has none."], "caution": "The crystal's structure or ground state is in some doubt; see the notes after the results.", "values": {"refractive_index_at_long_wavelengths": 1.93, "electronic_permittivity": 3.71, "refractive_index_at_589_nm": 2.02, "refractive_index_at_589_nm_by_polarisation": {"at 5° from a": 1.77, "along b": 2.04, "nearly perpendicular to the ab plane": 2.22}, "birefringence_at_long_wavelengths": 0.361, "birefringence_at_589_nm": 0.446, "abbe_number": 10, "onset_of_direct_absorption_at_1_per_μm_eV": 2.89, "onset_above_band_gap_eV": 0.03, "onset_of_direct_absorption_at_10_per_μm_eV": 3.3, "direct_absorption_at_589_nm_per_μm": 0, "efficiency_of_an_ideal_solar_cell_0.5_μm_thick_by_direct_absorption_percent": 5.7}, "structure": {"cell": {"a": 3.365, "b": 10.214, "c": 8.686, "beta": 102.14}, "sites": [["Mn", "4e", 0.2025, 0.1159, 0.4202], ["H", "4e", 0.1407, 0.6422, 0.8314], ["C", "4e", 0.3517, 0.082, 0.9451], ["C", "4e", 0.4439, 0.5491, 0.3935], ["O", "4e", 0.1691, 0.1794, 0.8774], ["O", "4e", 0.2198, 0.5971, 0.9316], ["O", "4e", 0.3791, 0.6092, 0.2641]], "relaxed_in": "r²SCAN", "starting_structure": "a measured one from the Crystallography Open Database"}, "ground_state": {"method": "r²SCAN", "program": "dft", "energy_above_hull_meV_per_atom": 245, "magnetic_order": "antiferromagnetic"}, "notes_on_the_results": {"notes": ["Every transition is moved up by 1.39 eV, which makes the least direct gap 2.87 eV, as in HSE06. That is also its band gap, to within 0.02 eV.", "The transition across r²SCAN's least direct gap is weak: its Kane energy 2|p|²/m is 0.10 eV, as a mean over polarisations. That is summed over the 2 transitions within about 0.03 eV of the lowest. The first transition at that point whose mean Kane energy is 1 eV or more lies 2.74 eV higher.", "Some polarisation reaches 1 per μm at 2.87 eV, and at 3.25 eV all of them do, a spread of 0.38 eV. The first polarisation lies at 23° from c and the last at 11° from a, 79° apart.", "Up to 10 eV, the mean ε₂, smoothed, has peaks of 1.9 at 3.5 eV, 2.9 at 4.3 eV, 4.6 at 5.5 eV and 3.5 at 8.7 eV.", "Sunlight (AM1.5G) offers 2.7 mA/cm² above the band gap of 2.86 eV, of which a film 500 nm thick on a mirror, with no reflection at its front, absorbs 2.4. With only the radiative loss of a perfect absorber with that gap, a film's efficiency would be 5.7%.", "The remaining notes are on the crystal's structure and ground state.", "Without a U, the gap in r²SCAN of a compound with moments on an open d shell can be several times too narrow."]}, "run_times": {"this_property": ["HSE06 single point with band energies (56 atoms, 12 k-points, bands at 7 k-points, spin-polarised): 86 s on 32 vCPUs (AMD EPYC).", "r²SCAN single point with independent-particle optics, 2 runs (56 atoms, 72 k-points, spin-polarised): 76 s (1 k-point for the optics, 108 empty bands) and 75 min (179 empty bands) on 16 vCPUs (AMD EPYC).", "Together these used 21 vCPU-hours."]}}